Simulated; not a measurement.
{"formula": "TaSbO5", "space_group": "P2_1/m", "property": "relaxed structure and formation energy", "method": {"name": "r²SCAN", "program": "dft", "known_error": "On oxides and halides in our tests, it missed measured formation enthalpies by 0.07 eV per atom and volumes by 1% on average. Its competing phases and elements may have used any of our builds. Put on one zero, their energies agreed within 0.13 meV per atom in nine of ten, but about one magnetic run in fifty ended in another state."}, "notes": ["The values with spin–orbit coupling rest on a further run, with no atom moved. All the others leave it out.", "The hull is built from a list of measured and predicted phases of these elements, in the same method. Most of those were relaxed by a learned potential and then loosely by DFT, which in a few left the potential's cell as it was.", "In our tests the cohesive energies of 22 transition metals missed by 0.4 eV per atom on average, and a compound carries its elements' errors in proportion.", "A label such as Ta1 counts that element's sites, in the structure's order.", "The formation energy is relative to bcc Ta, rhombohedral Sb and O₂ molecules.", "In a wide-gap oxide of Ti, V, Nb, Ta, Mo or W, the gap in r²SCAN is typically 0 to 15% below the measured edge of absorption, by our tests."], "values": {"formation_energy_eV_per_atom": -2.115, "energy_above_hull_meV_per_atom": 155, "cohesive_energy_eV_per_atom": 5.64, "band_gap_eV": 3.26, "gap_is_direct": false, "least_direct_gap_eV": 3.29, "density_g_per_cm3": 5.23, "volume_Å3_per_atom": 17.37, "magnetic_order": "none", "formation_energy_with_spin_orbit_eV_per_atom": -2.107, "band_gap_with_spin_orbit_eV": 3.25, "least_direct_gap_with_spin_orbit_eV": 3.28, "dimensions_of_bonding": 3, "is_polar": false, "nearest_neighbours_Å": {"Sb–O": 1.85, "Ta–O": 1.9}, "neighbours": {"Ta1 and Ta2": "6 O at 1.90 to 2.03 Å [TaO₆ octahedron, angles 82 to 97°]", "Sb1 and Sb2": "4 O at 1.85 to 1.87 Å [SbO₄ tetrahedron, angles 106 to 113°]", "O1 and O2": "2 Ta at 1.90 to 1.91 Å (180° apart)", "O3, O4, O5, O6, O7 and O8": "1 Sb at 1.85 to 1.87 Å and 1 Ta at 1.97 to 2.03 Å (Sb–O–Ta 135 to 173°)"}, "shortest_distances_of_other_pairs_Å": {"Ta–Sb": 3.57, "Ta–Ta": 3.8}, "lowest_mixture_of_other_formulas": [{"formula": "Sb2O5", "space_group": "C2/c", "share_of_atoms": 0.5, "formation_energy_eV_per_atom": -1.415}, {"formula": "Ta2O5", "space_group": "C2/c", "share_of_atoms": 0.5, "formation_energy_eV_per_atom": -3.09, "structure_is_by_analogy": true}], "energy_above_that_mixture_meV_per_atom": 138}, "structure": {"cell": {"a": 7.065, "b": 5.716, "c": 12.05, "beta": 91.36}, "sites": [["Ta", "2e", 0.1449, 0.25, 0.9394], ["Ta", "2e", 0.3424, 0.25, 0.4497], ["Sb", "2e", 0.5418, 0.25, 0.1582], ["Sb", "2e", 0.9781, 0.25, 0.6496], ["O", "2a", 0, 0, 0], ["O", "2d", 0.5, 0, 0.5], ["O", "2e", -0.0191, 0.25, 0.8045], ["O", "2e", 0.2248, 0.25, 0.5992], ["O", "2e", 0.3231, 0.25, 0.0684], ["O", "2e", 0.4595, 0.25, 0.3033], ["O", "4f", 0.1449, 0.0191, 0.3971], ["O", "4f", 0.3148, 0.0158, 0.8634]], "relaxed_in": "r²SCAN", "before_relaxation": {"source": "a guess, made by putting other elements into another crystal's structure, and relaxing or resizing it with learned potentials", "space_group": "P2_1/m", "cell": {"a": 7.118, "b": 5.716, "c": 12.077, "beta": 90.23}, "sites": [["Ta", "2e", 0.1493, 0.25, 0.9442], ["Ta", "2e", 0.3478, 0.25, 0.4468], ["Sb", "2e", 0.5333, 0.25, 0.1543], ["Sb", "2e", 0.9707, 0.25, 0.6523], ["O", "2a", 0, 0, 0], ["O", "2d", 0.5, 0, 0.5], ["O", "2e", 0.0021, 0.25, 0.8058], ["O", "2e", 0.2102, 0.25, 0.5903], ["O", "2e", 0.3001, 0.25, 0.0833], ["O", "2e", 0.4853, 0.25, 0.3057], ["O", "4f", 0.1594, 0.0187, 0.3864], ["O", "4f", 0.3321, 0.018, 0.8788]]}}, "notes_on_the_results": {"notes": ["DFT reaches this structure both by itself and after a learned potential has taken the relaxation's first steps. No distortion of lower symmetry was looked for, except any that an order of spins or orbitals brings, so the crystal may be unstable against one.", "Through its 6 O, each Ta shares corners with 2 Ta (Ta–O–Ta 180°) and 4 Sb. Through its 4 O, each Sb shares corners with 4 Ta.", "The crystal lies 155 meV per atom above another structure of this formula, one from our own calculations in space group Cc. That structure has a formation energy of −2.270 eV per atom and 11.8 Å³ per atom, and is listed with 14 atoms in its primitive cell. On its own mesh of k-points, that structure's gap is 3.1 eV in r²SCAN.", "No moments survive from a start with parallel spins.", "The band gap is indirect, from the zone-boundary point k = (0.5, 0, −0.5) to Γ. The least direct gap lies at Γ. Here k is in the reciprocal axes of the conventional cell."]}, "run_times": {"relaxation_and_ground_state": ["The learned potential PET-MAD, first guess at the structure, which DFT may not use (28 atoms): 16 s on 4 vCPUs (Intel Xeon).", "r²SCAN single point, 3 runs (28 atoms): from 17 s to 19 s (both of those: 24 k-points, spin-polarised) on 16 vCPUs (Intel Xeon), summing to 53 s.", "r²SCAN single point (28 atoms, 18 k-points): 22 s on 4 vCPUs (Intel Xeon).", "r²SCAN relaxation, 3 runs (28 atoms): from 11 s (24 k-points, 7 steps) to 29 s (24 k-points, 10 steps) on 16 vCPUs, summing to 52 s.", "r²SCAN single point with band energies, 2 runs (28 atoms, 24 k-points): 7 s (bands at 36 k-points) and 24 s (bands at 71 k-points) on 16 vCPUs.", "r²SCAN+SOC single point with band energies (28 atoms, 18 k-points, bands at 11 k-points): 41 s on 16 vCPUs (Intel Xeon).", "Together these used 50 vCPU-minutes."]}}